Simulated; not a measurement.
{"formula": "Na2MoTe4O12", "space_group": "C2/c", "property": "spin–orbit splittings at the band edges", "method": {"name": "r²SCAN with spin–orbit coupling", "program": "dft", "known_error": "In our tests on 11 semiconductors with no atom heavier than tellurium, r²SCAN's split-off energies were typically 5% under the measured ones (in Carrier and Wei, arXiv:cond-mat/0403409), while its gaps are usually too narrow, and its spin splittings have had only one test against measurement (Sakano et al., arXiv:1205.3005)."}, "notes": ["The bands, and so the gap, were made self-consistent with spin–orbit coupling, with no atom moved.", "The crystal has an inversion, which with time reversal keeps every level twofold, so no band's spins are split.", "Coordinates of k are in the reciprocal axes of the conventional cell.", "The remaining notes are on the crystal's structure and ground state.", "The gap in r²SCAN is typically 20 to 30% too narrow, by our tests."], "structure": {"cell": {"a": 17.352, "b": 5.812, "c": 11.321, "beta": 104.97}, "sites": [["Na", "8f", 0.21, 0.2315, 0.2629], ["Mo", "4e", 0, 0.3359, 0.25], ["Te", "8f", 0.0958, 0.2229, 0.5952], ["Te", "8f", 0.1559, 0.3227, 0.9332], ["O", "8f", 0.0128, 0.3763, 0.6347], ["O", "8f", 0.0244, 0.1498, 0.1449], ["O", "8f", 0.1097, 0.3997, 0.3387], ["O", "8f", 0.1598, 0.1522, 0.7514], ["O", "8f", 0.1624, 0.4921, 0.5889], ["O", "8f", 0.2428, 0.0753, 0.073]], "relaxed_in": "r²SCAN", "starting_structure": "a measured one from the Crystallography Open Database"}, "values": {"r²SCAN_gap_without_the_coupling_eV": 2.83, "r²SCAN_gap_with_the_coupling_eV": 2.81, "valence_top_at": "near k = (0.06, 0, 0.27)", "conduction_bottom_at": "Γ", "valence_spin_splitting_meV": 0, "valence_spin_splitting_coefficient_α_eV_Å": 0, "conduction_spin_splitting_meV": 0, "conduction_spin_splitting_coefficient_α_eV_Å": 0}, "ground_state": {"method": "r²SCAN", "program": "dft", "energy_above_hull_meV_per_atom": 0, "magnetic_order": "none"}, "notes_on_the_results": {"notes": ["Without the coupling, neither edge is a threefold level that lies clear of the other bands, so no split-off energy is given."]}, "run_times": {"this_property": ["r²SCAN+SOC single point with band energies (38 atoms, 25 k-points, with a search for the band edges over many further k-points): 40 s on 16 vCPUs (AMD EPYC)."]}}